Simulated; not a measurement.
{"formula": "CuCrTaO6", "space_group": "P4_2nm", "property": "relaxed structure and formation energy", "method": {"name": "r²SCAN+U (U = 3 eV on Cu and 1 eV on Cr)", "program": "dft", "known_error": "On oxides, oxysalts and halides of mono- and divalent Cu in our tests, each left out of the fit of its elements' energies, it missed measured formation enthalpies by 0.02 eV per atom on average. Its competing phases and elements may have used any of our builds. Put on one zero, their energies agreed within 0.13 meV per atom in nine of ten, but about one magnetic run in fifty ended in another state."}, "notes": ["A learned potential took the relaxation's first steps, and DFT finished it. No distortion of lower symmetry was looked for, except any that an order of spins or orbitals brings, so the crystal may be unstable against one.", "The values with spin–orbit coupling rest on a further run, with no atom moved and the spins started along c. All the others leave it out.", "The hull is built from a list of measured and predicted phases of these elements, in the same method. Most of those were relaxed by a learned potential and then loosely by DFT, which in a few left the potential's cell as it was.", "The energies of the metals with a U, and of O₂, F₂ and Cl₂, each have a shift that is fitted to measured formation enthalpies.", "A label such as O1 counts that element's sites, in the structure's order.", "The formation energy is relative to Cu's fitted energy, Cr's fitted energy, bcc Ta and O₂'s fitted energy.", "Our list of phases has no other structure of this formula, so none was compared.", "In our tests on ten oxides and oxychlorides of divalent Cu, the gap in r²SCAN with a U missed measured ones by 0.4 eV on average, and was from 1.0 too narrow to 0.4 too wide.", "r²SCAN+U can choose the wrong magnetic order, or give one to a crystal that really has none."], "caution": "Some of these results are doubtful; see the notes after them.", "values": {"formation_energy_eV_per_atom": -2.021, "energy_above_hull_meV_per_atom": 116, "band_gap_eV": 0.26, "gap_is_direct": false, "least_direct_gap_eV": 0.31, "density_g_per_cm3": 7.03, "volume_Å3_per_atom": 10.31, "magnetic_order": "ferrimagnetic", "kind_of_order_is_decided_in_this_method": true, "net_moment_μB_per_formula_unit": 0.0, "formation_energy_with_spin_orbit_eV_per_atom": -2.02, "band_gap_with_spin_orbit_eV": 0.26, "dimensions_of_bonding": 3, "is_polar": true, "nearest_neighbours_Å": {"Cr–O": 1.87, "Ta–O": 1.95, "Cu–O": 1.96}, "neighbours": {"Cu": "6 O (2 at 1.96, 2 at 2.00 and 2 at 2.04 Å) [CuO₆ octahedron, angles 77 to 100°]", "Cr": "6 O (2 at 1.87, 2 at 1.90 and 2 at 1.93 Å) [CrO₆ octahedron, angles 82 to 98°]", "Ta": "6 O (2 at 1.95, 2 at 1.97 and 2 at 2.01 Å) [TaO₆ octahedron, angles 81 to 98°]", "O1": "1 Cr at 1.93 Å, 1 Ta at 1.95 Å and 1 Cu at 1.96 Å", "O2": "1 Cr at 1.90 Å, 1 Ta at 1.97 Å and 1 Cu at 2.00 Å", "O3": "1 Cr at 1.87 Å, 1 Ta at 2.01 Å and 1 Cu at 2.04 Å"}, "shortest_distances_of_other_pairs_Å": {"Cr–Ta": 2.95, "Cu–Cr": 3.0, "Cu–Ta": 3.02}, "lowest_mixture_of_other_formulas": [{"formula": "CuTa2O6", "space_group": "Pmmm", "share_of_atoms": 0.5, "formation_energy_eV_per_atom": -2.673, "structure_is_from": "OQMD"}, {"formula": "CuCrO4", "space_group": "C2/c", "share_of_atoms": 0.333, "formation_energy_eV_per_atom": -1.362, "structure_is_from": "our own calculations"}, {"formula": "CrO2", "space_group": "P4_2/mnm", "share_of_atoms": 0.167, "formation_energy_eV_per_atom": -2.077, "structure_is_from": "the Materials Project"}], "energy_above_that_mixture_meV_per_atom": 116}, "structure": {"cell": {"a": 4.55, "c": 8.963}, "sites": [["Cu", "2a", 0, 0, 0], ["Cr", "2a", 0, 0, 0.3343], ["Ta", "2a", 0, 0, 0.6633], ["O", "4c", 0.1958, 0.1958, 0.4974], ["O", "4c", 0.1946, 0.1946, 0.1747], ["O", "4c", 0.2098, 0.2098, 0.8293]], "relaxed_in": "r²SCAN+U (U = 3 eV on Cu and 1 eV on Cr)", "before_relaxation": {"source": "a calculated one from the Alexandria database", "space_group": "P4_2nm", "cell": {"a": 4.621, "c": 9.073}, "sites": [["Cu", "2a", 0, 0, 0], ["Cr", "2a", 0, 0, 0.334], ["Ta", "2a", 0, 0, 0.6638], ["O", "4c", 0.1951, 0.1951, 0.4986], ["O", "4c", 0.1956, 0.1956, 0.1744], ["O", "4c", 0.2081, 0.2081, 0.8284]]}}, "notes_on_the_results": {"notes": ["Through its 6 O, Cu shares edges with 1 Cr and 1 Ta, and corners with 4 Cr and 4 Ta. Through its 6 O, Cr shares edges with 1 Cu and 1 Ta, and corners with 4 Cu and 4 Ta. Through its 6 O, Ta shares edges with 1 Cu and 1 Cr, and corners with 4 Cu and 4 Cr.", "Occupations of the d shells' natural orbitals, out of 1 for each spin, with U = 1 eV on Cr and 3 eV on Cu: Cu, majority 0.99 × 5 and minority 1.00, 0.99 × 2, 0.58, 0.53; Cr, majority 0.94, 0.91, 0.44, 0.40, 0.38 and minority 0.33, 0.32, 0.20, 0.16, 0.12.", "The electrons with a U may settle in several states, and this is the lowest that a search found in this cell.", "The band gap is indirect, from Z to Γ. Both edges of the gap belong to the spin of the negative moments. The least direct gap within one spin lies at Γ.", "Spin–orbit coupling changes the gap by at most a third, and on average narrows the direct gaps by under a third of the least one, so the bands are taken not to be inverted by it."]}, "run_times": {"relaxation_and_ground_state": ["The learned potential PET-OMat, first guess at the structure, which DFT may not use (18 atoms): 16 s on 4 vCPUs (AMD EPYC).", "r²SCAN+U single point, 20 runs (18 atoms): from 13 s (36 k-points, spin-polarised, light settings) to 53 s (75 k-points, spin-polarised) on 4 vCPUs (AMD EPYC), summing to 9.4 min.", "r²SCAN+U single point, 17 runs (spin-polarised): from 13 s (18 atoms, 150 k-points, light settings) to 43 s (36 atoms, 72 k-points, light settings) on 16 vCPUs, summing to 7.0 min.", "r²SCAN+U search for the lowest filling of the orbitals, 2 runs (18 atoms, 18 k-points, spin-polarised, light settings): 21 to 98 s each on 4 vCPUs (AMD EPYC).", "r²SCAN+U relaxation, 4 runs (18 atoms): from 22 s (192 k-points, 8 steps) to 50 s (100 k-points, spin-polarised, 7 steps) on 16 vCPUs, summing to 2.1 min.", "r²SCAN+U single point with band energies, 2 runs (18 atoms, 192 k-points, spin-polarised): 14 s (bands at 13 k-points) and 18 s (bands at 73 k-points) on 16 vCPUs (AMD EPYC).", "r²SCAN+U single point with band energies (18 atoms, 64 k-points, bands at 15 k-points, spin-polarised): 25 s on 4 vCPUs (AMD EPYC).", "r²SCAN+U+SOC single point with band energies, 2 runs (18 atoms, 64 k-points): 23 s (with a search for the band edges over many further k-points) and 24 s (bands at 15 k-points) on 16 vCPUs (AMD EPYC).", "Together these used 3.6 vCPU-hours."]}}